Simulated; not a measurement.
{"material": "amorphous La₀.₇Si₀.₃O₁.₆₅ on monolayer MoSe₂", "family": "amorphous insulators on monolayer channels", "design": {"channel": "MoSe2", "host": "La", "guest": "Si", "share": 0.3, "nitrogen": 0}, "what": "one periodic stack of amorphous La₀.₇Si₀.₃O₁.₆₅ and monolayer MoSe₂, with two interfaces", "formula": "La30Mo12H8O75Se24Si13", "method": "A stack is periodic, with one perfect trigonal prismatic sheet of 12 formula units between the two faces of a film of the insulator. The film was melted and quenched alone by the learned potential PET-MAD, with every mass set to 25 u, and four hydrogens on each face, which extra anions balance (two H₂O in an oxide). Restraints kept it within 21 Å, the anions apart, and each hydrogen on an anion near its face. That potential, with D3's dispersion, laid the sheet on the film and set the stack's height. Then r²SCAN+rVV10 relaxed its atoms for up to about eight steps at Γ, and r²SCAN at one other k-point lined up the sheet and the film's middle by the potentials at their atoms. The insulator's edges are medians over 6 cells of the glass alone, which PET-MAD quenched and r²SCAN relaxed. They are from PBE0 with 1/ε∞ of exact exchange, in one snapshot of PET-MAD's zero-point and 300 K vibrations. The sheet is cut from the 2H crystal, as r²SCAN+rVV10 relaxes that. Its edges are the free sheet's in HSE06, each moved as spin–orbit coupling moves r²SCAN's. The code is our DFT code, but for the crystal, the spin–orbit shifts and the glass's ε∞, which are VASP's.", "check_against_measurements": {"summary": "This method failed its check, against 20 barriers for holes by photoemission on MoS₂ and WS₂ of one or more layers. A change of insulator was 1.31 eV off (root mean square), where 0.5 was allowed and predicting no change gives 1.28. The values were 1.0 eV off, and the worst, one each of TiO₂ and ZnO, 2.5 eV. Three changes of channel on silica were 0.95 eV off, against 0.57. Six conduction edges by internal photoemission were from 0.4 eV too low to 1.4 eV too high. These figures are from before hydrogen was tethered to the anions in the melt. The channel's gap, which the barrier for electrons subtracts, is unchecked, as are the density, the permittivity and the bonds.", "properties": {}}, "caveats": ["The barriers rest on the dipoles of the film's faces, which the potential and the assumed amount of hydrogen set, and the standard errors leave that out. The potential feels no long-range field, and nothing keeps a film unpolarised. So a stack's barriers are for the film's middle, between faces whose own can differ by 2 eV. An insulator that is grown on a sheet may meet it quite differently, and its screening of the sheet's gap isn't included.", "A stack has a gap if r²SCAN gives it over 0.3 eV at its one k-point. The others are averaged in, and the mean is unsound if they are the majority.", "By our own rule, a cell is partly crystallised if its cations' strongest Bragg peak is over half a perfect crystal's. Glassy ones have 0.15 to 0.4 of it, and some lie between.", "The hybrid's gaps of these glasses can miss those of real films by about 2 eV either way. Silica's is 9.9 eV against a measured 8.9 (Afanas'ev and Stesmans, 2000).", "The quick quench leaves defects in some films, such as molecules of water, or silicon with under four anions."], "this_stack": {"electron_barrier_ev": 3.321, "hole_barrier_ev": 0.907, "r2scan_gap_at_one_k_point_ev": 1.5}, "mean_of_all_stacks": {"electron_barrier_ev": 3.182, "hole_barrier_ev": 1.05, "percent_with_a_gap": 100.0}, "partly_crystallised": false, "strongest_bragg_peak_of_the_cations": 0.209, "closest_pair_across_without_hydrogen": {"atoms": "Se–O", "angstrom": 3.05}, "hydrogens_on_no_anion": 0, "oxygens_with_two_or_more_hydrogens": 0, "silicons_with_under_four_anions": 0, "quench_ps": 14.4, "structure_from_learned_potential": {"lattice_angstrom": [[11.46, 0.0, 0.0], [-5.73, 9.924, 0.0], [0.0, 0.0, 25.321]], "sites_fractional": [["Mo", 0.1625, 0.6601, 0.0525], ["Se", 0.83, 0.3278, 0.9866], ["Se", 0.828, 0.3261, 0.1179], ["Mo", 0.3293, 0.9941, 0.0523], ["Se", 0.9962, 0.6594, 0.9873], ["Se", 0.9961, 0.6601, 0.118], ["Mo", 0.1616, 0.1599, 0.0524], ["Se", 0.8289, 0.8245, 0.9875], ["Se", 0.8295, 0.8278, 0.1178], ["Mo", 0.3275, 0.4925, 0.0527], ["Se", 0.996, 0.1614, 0.987], ["Se", 0.994, 0.159, 0.1178], ["Mo", 0.4951, 0.827, 0.0515], ["Se", 0.1611, 0.4922, 0.9875], ["Se", 0.1618, 0.4934, 0.1181], ["Mo", 0.4946, 0.326, 0.0531], ["Se", 0.1612, 0.9928, 0.9873], ["Se", 0.1627, 0.9938, 0.1171], ["Mo", 0.6627, 0.6598, 0.0534], ["Se", 0.3282, 0.3264, 0.9875], ["Se", 0.3281, 0.3265, 0.1181], ["Mo", 0.8294, 0.9932, 0.0517], ["Se", 0.4969, 0.6586, 0.988], ["Se", 0.4945, 0.6609, 0.1173], ["Mo", 0.6631, 0.1614, 0.0516], ["Se", 0.3281, 0.828, 0.987], ["Se", 0.3297, 0.8273, 0.1175], ["Mo", 0.8293, 0.4931, 0.0527], ["Se", 0.4954, 0.1611, 0.9871], ["Se", 0.4965, 0.1598, 0.1179], ["Mo", 0.9961, 0.8261, 0.0525], ["Se", 0.6609, 0.4925, 0.9885], ["Se", 0.6621, 0.4931, 0.1184], ["Mo", 0.9949, 0.3266, 0.0528], ["Se", 0.6629, 0.9937, 0.9861], ["Se", 0.6616, 0.9933, 0.1156], ["La", 0.5023, 0.6991, 0.6206], ["O", 0.746, 0.0799, 0.6806], ["O", 0.6079, 0.2385, 0.5989], ["La", 0.5175, 0.0622, 0.6634], ["Si", 0.5724, 0.1698, 0.7829], ["O", 0.6577, 0.0298, 0.4954], ["O", 0.3305, 0.5416, 0.3872], ["O", 0.1215, 0.9467, 0.2419], ["O", 0.9272, 0.503, 0.6165], ["O", 0.3854, 0.509, 0.745], ["Si", 0.1299, 0.0724, 0.3874], ["La", 0.1472, 0.4459, 0.5826], ["O", 0.2947, 0.9188, 0.6331], ["O", 0.9226, 0.7651, 0.8122], ["O", 0.5326, 0.7218, 0.8036], ["La", 0.9526, 0.1051, 0.2898], ["O", 0.0296, 0.3606, 0.8351], ["O", 0.7327, 0.5247, 0.6682], ["O", 0.8128, 0.5429, 0.878], ["O", 0.7452, 0.48, 0.3682], ["Si", 0.1368, 0.1686, 0.5506], ["La", 0.1904, 0.6806, 0.6939], ["O", 0.7336, 0.0144, 0.2417], ["O", 0.4873, 0.4139, 0.5009], ["Si", 0.6322, 0.6298, 0.2854], ["La", 0.8874, 0.7833, 0.5308], ["O", 0.5658, 0.7624, 0.4014], ["O", 0.8182, 0.9537, 0.7604], ["O", 0.6432, 0.6734, 0.2235], ["O", 0.6388, 0.2432, 0.4581], ["O", 0.7535, 0.5423, 0.5652], ["La", 0.3931, 0.8398, 0.8187], ["O", 0.893, 0.2235, 0.4387], ["La", 0.7902, 0.3484, 0.5387], ["O", 0.6902, 0.5747, 0.778], ["La", 0.5686, 0.0232, 0.3025], ["O", 0.5475, 0.9244, 0.6016], ["La", 0.1196, 0.3717, 0.4346], ["La", 0.5473, 0.6375, 0.4816], ["O", 0.6106, 0.684, 0.7019], ["La", 0.1544, 0.0031, 0.6461], ["La", 0.2938, 0.8624, 0.3963], ["La", 0.8733, 0.1478, 0.8239], ["O", 0.2667, 0.665, 0.6123], ["La", 0.1131, 0.9726, 0.8163], ["O", 0.791, 0.7834, 0.4512], ["O", 0.3168, 0.1527, 0.8783], ["O", 0.1776, 0.0868, 0.3236], ["O", 0.6919, 0.7786, 0.557], ["O", 0.1009, 0.8247, 0.3364], ["La", 0.2152, 0.3165, 0.6974], ["O", 0.9178, 0.9879, 0.8678], ["O", 0.1314, 0.2104, 0.6123], ["La", 0.4718, 0.3409, 0.5898], ["O", 0.1937, 0.835, 0.8361], ["O", 0.4904, 0.6151, 0.3093], ["O", 0.9959, 0.0272, 0.5401], ["La", 0.8827, 0.3496, 0.6876], ["O", 0.6545, 0.2618, 0.7317], ["O", 0.5992, 0.4725, 0.2852], ["Si", 0.8405, 0.5795, 0.62], ["O", 0.1911, 0.9979, 0.4215], ["O", 0.4164, 0.0156, 0.4783], ["O", 0.6599, 0.1359, 0.8232], ["O", 0.3621, 0.2174, 0.6708], ["La", 0.851, 0.7567, 0.7212], ["O", 0.9692, 0.0015, 0.3804], ["Si", 0.392, 0.2823, 0.8366], ["O", 0.0676, 0.3011, 0.3386], ["O", 0.9296, 0.6366, 0.4722], ["O", 0.116, 0.4456, 0.6758], ["O", 0.5553, 0.0214, 0.3991], ["O", 0.512, 0.2645, 0.8081], ["O", 0.2693, 0.2473, 0.7954], ["O", 0.033, 0.5336, 0.4065], ["Si", 0.1895, 0.956, 0.2998], ["O", 0.0366, 0.4847, 0.5066], ["La", 0.012, 0.6092, 0.8223], ["O", 0.1929, 0.736, 0.4721], ["O", 0.8949, 0.2611, 0.589], ["O", 0.3283, 0.6671, 0.8861], ["Si", 0.5734, 0.0798, 0.4597], ["O", 0.432, 0.7577, 0.7125], ["La", 0.7857, 0.0281, 0.5849], ["O", 0.3433, 0.9919, 0.3051], ["La", 0.2626, 0.4776, 0.8314], ["O", 0.453, 0.4315, 0.8594], ["O", 0.9731, 0.1958, 0.7293], ["O", 0.0909, 0.9265, 0.7267], ["La", 0.8353, 0.3195, 0.3742], ["O", 0.4015, 0.7824, 0.3352], ["O", 0.3765, 0.4631, 0.6257], ["La", 0.3476, 0.838, 0.5501], ["O", 0.2268, 0.6374, 0.7866], ["Si", 0.8562, 0.0449, 0.7074], ["La", 0.7073, 0.6693, 0.8523], ["O", 0.7806, 0.0973, 0.3401], ["Si", 0.4951, 0.6744, 0.7426], ["O", 0.9405, 0.7429, 0.6258], ["O", 0.4481, 0.0303, 0.76], ["O", 0.4703, 0.3258, 0.366], ["O", 0.211, 0.2285, 0.407], ["O", 0.4017, 0.6652, 0.5276], ["O", 0.7584, 0.7343, 0.319], ["La", 0.5549, 0.4182, 0.7256], ["O", 0.8974, 0.9739, 0.6609], ["La", 0.3993, 0.2234, 0.4551], ["O", 0.2689, 0.149, 0.5458], ["Si", 0.0474, 0.5992, 0.4653], ["O", 0.1616, 0.2677, 0.2438], ["La", 0.8872, 0.7158, 0.3846], ["O", 0.9722, 0.5664, 0.734], ["La", 0.2957, 0.3615, 0.3209], ["La", 0.7701, 0.9814, 0.4214], ["Si", 0.6111, 0.381, 0.3339], ["O", 0.1583, 0.2955, 0.5152], ["Si", 0.4465, 0.6808, 0.3595], ["O", 0.6374, 0.2596, 0.3148], ["H", 0.7231, 0.0089, 0.2037], ["H", 0.6743, 0.7679, 0.2188], ["H", 0.1052, 0.8748, 0.218], ["H", 0.1879, 0.2525, 0.2095], ["H", 0.7684, 0.4644, 0.9001], ["H", 0.3751, 0.6789, 0.919], ["H", 0.3672, 0.1477, 0.9079], ["H", 0.929, 0.994, 0.9056]]}, "structure_after_r2scan": {"lattice_angstrom": [[11.46, 0.0, 0.0], [-5.73, 9.924, 0.0], [0.0, 0.0, 25.321]], "sites_fractional": [["Mo", 0.157, 0.6941, 0.0533], ["Se", 0.8246, 0.362, 0.9878], ["Se", 0.8223, 0.3605, 0.1198], ["Mo", 0.323, 0.0267, 0.0531], ["Se", 0.9894, 0.6935, 0.9878], ["Se", 0.9904, 0.6939, 0.1193], ["Mo", 0.1563, 0.1944, 0.0537], ["Se", 0.8223, 0.8586, 0.9884], ["Se", 0.8249, 0.8619, 0.1201], ["Mo", 0.3221, 0.5265, 0.0542], ["Se", 0.9893, 0.1955, 0.9885], ["Se", 0.9888, 0.1931, 0.1196], ["Mo", 0.4888, 0.8607, 0.0533], ["Se", 0.1555, 0.5261, 0.9882], ["Se", 0.1562, 0.5278, 0.1198], ["Mo", 0.4889, 0.361, 0.0536], ["Se", 0.155, 0.0264, 0.9881], ["Se", 0.1577, 0.0284, 0.1188], ["Mo", 0.658, 0.6936, 0.0555], ["Se", 0.3218, 0.3607, 0.9879], ["Se", 0.323, 0.3605, 0.1197], ["Mo", 0.823, 0.0266, 0.0534], ["Se", 0.4929, 0.6931, 0.9903], ["Se", 0.4891, 0.6946, 0.1198], ["Mo", 0.6576, 0.1954, 0.0531], ["Se", 0.3227, 0.8599, 0.987], ["Se", 0.3229, 0.861, 0.1191], ["Mo", 0.823, 0.5268, 0.0538], ["Se", 0.4908, 0.195, 0.9881], ["Se", 0.4896, 0.1938, 0.1188], ["Mo", 0.9899, 0.8605, 0.0539], ["Se", 0.6566, 0.5278, 0.9888], ["Se", 0.6561, 0.5254, 0.1201], ["Mo", 0.9891, 0.3611, 0.0544], ["Se", 0.6567, 0.0274, 0.9874], ["Se", 0.6555, 0.028, 0.1178], ["La", 0.5038, 0.6835, 0.622], ["O", 0.7452, 0.0746, 0.6821], ["O", 0.6081, 0.2328, 0.6024], ["La", 0.5093, 0.049, 0.6665], ["Si", 0.576, 0.174, 0.7838], ["O", 0.6637, 0.0237, 0.495], ["O", 0.3252, 0.5264, 0.3836], ["O", 0.1291, 0.928, 0.2392], ["O", 0.9515, 0.5101, 0.6185], ["O", 0.3808, 0.5051, 0.7456], ["Si", 0.1329, 0.0628, 0.3852], ["La", 0.1283, 0.4314, 0.5818], ["O", 0.2866, 0.8959, 0.634], ["O", 0.9106, 0.7545, 0.8183], ["O", 0.5259, 0.7064, 0.8081], ["La", 0.9492, 0.0792, 0.2881], ["O", 0.0298, 0.3721, 0.8374], ["O", 0.7544, 0.5285, 0.669], ["O", 0.797, 0.4993, 0.8784], ["O", 0.7511, 0.4685, 0.3641], ["Si", 0.1336, 0.1585, 0.5487], ["La", 0.1887, 0.6677, 0.6932], ["O", 0.7257, 0.9731, 0.2394], ["O", 0.4847, 0.4, 0.5002], ["Si", 0.6363, 0.6234, 0.2834], ["La", 0.8892, 0.7789, 0.5303], ["O", 0.5617, 0.7471, 0.402], ["O", 0.8157, 0.9522, 0.7637], ["O", 0.6444, 0.6787, 0.223], ["O", 0.6275, 0.2295, 0.4633], ["O", 0.7772, 0.5441, 0.5645], ["La", 0.3888, 0.8324, 0.8186], ["O", 0.8934, 0.22, 0.4305], ["La", 0.7821, 0.3406, 0.5381], ["O", 0.6821, 0.5549, 0.7763], ["La", 0.5685, 0.0092, 0.3012], ["O", 0.5453, 0.9113, 0.6033], ["La", 0.1202, 0.3636, 0.4334], ["La", 0.5502, 0.6265, 0.4827], ["O", 0.6127, 0.6838, 0.7056], ["La", 0.1483, 0.9857, 0.6476], ["La", 0.2962, 0.8494, 0.3969], ["La", 0.8788, 0.1543, 0.8241], ["O", 0.2748, 0.6462, 0.6143], ["La", 0.1095, 0.9611, 0.819], ["O", 0.7916, 0.777, 0.4503], ["O", 0.317, 0.1471, 0.8773], ["O", 0.1771, 0.072, 0.321], ["O", 0.6919, 0.7673, 0.5585], ["O", 0.1012, 0.8107, 0.3352], ["La", 0.214, 0.3066, 0.6993], ["O", 0.9737, 0.0422, 0.8711], ["O", 0.1524, 0.2141, 0.6102], ["La", 0.4489, 0.3044, 0.5882], ["O", 0.191, 0.8247, 0.8413], ["O", 0.493, 0.6008, 0.3094], ["O", 0.9876, 0.021, 0.5431], ["La", 0.8772, 0.3426, 0.6877], ["O", 0.652, 0.257, 0.7301], ["O", 0.6104, 0.4685, 0.2804], ["Si", 0.8605, 0.583, 0.6203], ["O", 0.1973, 0.9913, 0.4191], ["O", 0.414, 0.9948, 0.4778], ["O", 0.6713, 0.1568, 0.8261], ["O", 0.3587, 0.1825, 0.6709], ["La", 0.8486, 0.7492, 0.725], ["O", 0.9715, 0.9909, 0.3795], ["Si", 0.3884, 0.2774, 0.8352], ["O", 0.0626, 0.2893, 0.3312], ["O", 0.9421, 0.6431, 0.4688], ["O", 0.1158, 0.4301, 0.6759], ["O", 0.5608, 0.0156, 0.3987], ["O", 0.5096, 0.2655, 0.806], ["O", 0.2643, 0.2463, 0.7958], ["O", 0.0374, 0.5272, 0.4039], ["Si", 0.1922, 0.9417, 0.2991], ["O", 0.0258, 0.4718, 0.5044], ["La", 0.009, 0.5933, 0.8238], ["O", 0.2004, 0.7184, 0.4715], ["O", 0.8905, 0.2544, 0.5884], ["O", 0.3311, 0.6641, 0.8907], ["Si", 0.5727, 0.068, 0.4603], ["O", 0.4334, 0.7583, 0.7178], ["La", 0.7799, 0.0187, 0.5869], ["O", 0.3464, 0.9804, 0.305], ["La", 0.2631, 0.4755, 0.8315], ["O", 0.4487, 0.4225, 0.8628], ["O", 0.972, 0.1931, 0.732], ["O", 0.0867, 0.9117, 0.7301], ["La", 0.8575, 0.317, 0.3608], ["O", 0.4047, 0.7714, 0.3338], ["O", 0.4205, 0.4506, 0.6396], ["La", 0.3481, 0.822, 0.5514], ["O", 0.2239, 0.631, 0.7881], ["Si", 0.8553, 0.0411, 0.7101], ["La", 0.6891, 0.6269, 0.8532], ["O", 0.7808, 0.0809, 0.3357], ["Si", 0.494, 0.6698, 0.7456], ["O", 0.9544, 0.7472, 0.6255], ["O", 0.4545, 0.0279, 0.7644], ["O", 0.4745, 0.3164, 0.3601], ["O", 0.2117, 0.221, 0.4027], ["O", 0.4033, 0.6505, 0.529], ["O", 0.7626, 0.7306, 0.3167], ["La", 0.5539, 0.4138, 0.7152], ["O", 0.9028, 0.9738, 0.6642], ["La", 0.4034, 0.2146, 0.4512], ["O", 0.2576, 0.1286, 0.5386], ["Si", 0.049, 0.5909, 0.463], ["O", 0.1619, 0.2318, 0.2401], ["La", 0.8862, 0.7057, 0.3836], ["O", 0.9726, 0.5527, 0.7364], ["La", 0.2948, 0.3489, 0.3173], ["La", 0.7691, 0.9735, 0.4201], ["Si", 0.6173, 0.3718, 0.3291], ["O", 0.1502, 0.2842, 0.5135], ["Si", 0.4462, 0.6669, 0.3586], ["O", 0.6435, 0.2508, 0.3084], ["H", 0.7158, 0.9751, 0.2016], ["H", 0.6726, 0.7744, 0.2248], ["H", 0.0915, 0.8401, 0.2236], ["H", 0.1907, 0.1823, 0.2177], ["H", 0.7429, 0.4022, 0.8772], ["H", 0.4123, 0.6793, 0.9081], ["H", 0.3776, 0.1366, 0.9007], ["H", 0.0072, 0.0651, 0.9068]]}, "definitions": "The barrier for holes is the channel's valence edge less the insulator's, and that for electrons is the insulator's conduction edge less the channel's. By our own rule, the glass's valence edge passes over one filled level for every 20 anions, which in oxides usually puts it 0.2 to 0.7 eV under the highest, and with nitrogen can put it further. Its conduction edge passes over up to as many empty levels that are spread over fewer than ten atoms.", "run_times": ["r²SCAN and HSE06 on the channel in our DFT code, 2 runs (3 to 12 atoms): 10 to 58 s each on 16 vCPUs (AMD EPYC).", "melt, quench and vibrations of the glass with PET-MAD, 6 runs (98 atoms): 1,743 to 2,119 s each on 4 vCPUs (AMD EPYC).", "r²SCAN relaxation of the glass in our DFT code, 6 runs (98 atoms): 202 to 848 s each on 16 vCPUs (AMD EPYC, Intel Xeon).", "levels of the glass in our DFT code, once with HSE06 and twice with dielectric-dependent PBE0, 6 runs (98 atoms): 207 to 514 s each on 16 vCPUs (AMD EPYC).", "melt and quench of the film with PET-MAD, 16 runs (126 atoms): 1,905 to 2,427 s each on 4 vCPUs (AMD EPYC).", "relaxation of the sheet on the film with PET-MAD and D3, 16 runs (162 atoms): 372 to 684 s each on 4 vCPUs (AMD EPYC).", "r²SCAN+rVV10 relaxation of the stack in our DFT code, 15 runs (162 atoms): 91 to 214 s each on 16 vCPUs (AMD EPYC, Intel Xeon).", "r²SCAN+rVV10 relaxation of the stack in our DFT code, with no result as it stopped with an error, 2 runs: 268 to 333 s each on 16 vCPUs (AMD EPYC)."]}